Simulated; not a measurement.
{"formula": "BaSrTe2", "space_group": "P4/mmm", "property": "relaxed structure and formation energy", "method": {"name": "r²SCAN+rVV10", "program": "dft"}, "notes": ["A learned potential took the relaxation's first steps, and DFT finished it. No distortion of lower symmetry was looked for, except any that an order of spins or orbitals brings, so the crystal may be unstable against one.", "The values with spin–orbit coupling rest on a further run, with no atom moved. All the others leave it out.", "The hull is built from a list of measured and predicted phases of these elements, in the same method. Most of those were relaxed by a learned potential and then loosely by DFT, which in a few left the potential's cell as it was.", "A label such as Te1 counts that element's sites, in the structure's order.", "The formation energy is relative to bcc Ba, fcc Sr (ferromagnetic in r²SCAN+rVV10, unlike the real metal; the moments lower that metal by about 8 meV per Sr atom) and trigonal Te.", "The gap in r²SCAN+rVV10 is typically 20 to 30% too narrow, by our tests.", "With spin–orbit coupling a gap in r²SCAN+rVV10 is usually too narrow, so it needn't be nearer the real one than the gap without."], "caution": "Some of these results are doubtful; see the notes after them.", "structure": {"cell": {"a": 4.848, "c": 6.855}, "sites": [["Ba", "1a", 0, 0, 0], ["Sr", "1d", 0.5, 0.5, 0.5], ["Te", "1b", 0, 0, 0.5], ["Te", "1c", 0.5, 0.5, 0]], "relaxed_in": "r²SCAN+rVV10", "before_relaxation": {"source": "a calculated one from the Alexandria database", "space_group": "P4/mmm", "cell": {"a": 4.893, "c": 6.92}, "sites": [["Ba", "1a", 0, 0, 0], ["Sr", "1d", 0.5, 0.5, 0.5], ["Te", "1b", 0, 0, 0.5], ["Te", "1c", 0.5, 0.5, 0]]}}, "values": {"formation_energy_eV_per_atom": -2.053, "energy_above_hull_meV_per_atom": 24, "cohesive_energy_eV_per_atom": 4.35, "band_gap_eV": 1.97, "gap_is_direct": true, "least_direct_gap_eV": 1.97, "density_g_per_cm3": 4.95, "volume_Å3_per_atom": 40.28, "magnetic_order": "none", "formation_energy_with_spin_orbit_eV_per_atom": -2.045, "band_gap_with_spin_orbit_eV": 1.7, "least_direct_gap_with_spin_orbit_eV": 1.7, "dimensions_of_bonding": 3, "is_polar": false, "nearest_neighbours_Å": {"Ba–Te": 3.43, "Sr–Te": 3.43}, "neighbours": {"Ba": "6 Te at 3.43 Å [BaTe₆ octahedron]", "Sr": "6 Te at 3.43 Å [SrTe₆ octahedron]", "Te1": "2 Ba at 3.43 Å and 4 Sr at 3.43 Å", "Te2": "2 Sr at 3.43 Å and 4 Ba at 3.43 Å"}, "lowest_mixture_of_other_formulas": [{"formula": "BaTe", "space_group": "Fm-3m", "share_of_atoms": 0.5, "formation_energy_eV_per_atom": -2.114, "structure_is_from": "the Materials Project"}, {"formula": "SrTe", "space_group": "Fm-3m", "share_of_atoms": 0.5, "formation_energy_eV_per_atom": -2.04, "structure_is_from": "the Materials Project"}], "energy_above_that_mixture_meV_per_atom": 24}, "notes_on_the_results": {"notes": ["Through its 6 Te, Ba shares edges with 4 Ba and 8 Sr, and corners with 6 Ba (Ba–Te–Ba 180°). Through its 6 Te, Sr shares edges with 8 Ba and 4 Sr, and corners with 6 Sr (Sr–Te–Sr 180°).", "Another structure of this formula, one from Alexandria in space group R-3m, lies 18 meV per atom below the crystal. That structure has a formation energy of −2.070 eV per atom and 40.0 Å³ per atom, and is listed with 4 atoms in its primitive cell. On its own mesh of k-points, that structure's gap is 1.9 eV in r²SCAN+rVV10.", "No moments survive from a start with parallel spins.", "The band gap is direct, at Γ."], "on_the_method": {"known_error": "On compounds with a large volume per atom in our tests, it missed measured formation enthalpies by 0.06 eV per atom and volumes by 1.7% on average. Its competing phases and elements may have used any of our builds. Put on one zero, their energies agreed within 0.13 meV per atom in nine of ten, but about one magnetic run in fifty ended in another state."}}, "run_times": {"relaxation_and_ground_state": ["The learned potential PET-MAD, first guess at the structure, which DFT may not use (4 atoms): 14 s on 4 vCPUs (AMD EPYC).", "r²SCAN+rVV10 single point, 2 runs (4 atoms): 6 s (36 k-points) and 8 s (64 k-points, spin-polarised) on 4 vCPUs (AMD EPYC).", "r²SCAN+rVV10 relaxation, 2 runs (4 atoms): 9 s (64 k-points, 4 steps) and 12 s (256 k-points, 3 steps) on 4 vCPUs (AMD EPYC).", "r²SCAN+rVV10 single point with band energies, 2 runs (4 atoms, 64 k-points): 6 s (bands at 6 k-points) and 11 s (bands at 61 k-points) on 4 vCPUs (AMD EPYC).", "r²SCAN+rVV10+SOC single point with band energies (4 atoms, 36 k-points, bands at 10 k-points): 11 s on 4 vCPUs (AMD EPYC).", "r²SCAN+rVV10+SOC single point with band energies (4 atoms, 36 k-points, with a search for the band edges over many further k-points): 7 s on 16 vCPUs (AMD EPYC).", "Together these used 7.0 vCPU-minutes."]}}